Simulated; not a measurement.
{"material": "amorphous Si₇₆Y₂₄ oxide", "family": "silicate glasses and oxynitrides", "design": {"base": "Si", "second": "Y", "second_percent": 24, "third": null, "third_percent": 0, "fourth": null, "fourth_percent": 0, "nitrogen": 0}, "nominal_atomic_percent": {"O": 65.28, "Si": 26.39, "Y": 8.33}, "method": "One cell of this glass, which learned potentials quenched from the melt and DFT then relaxed. One cell's values scatter about the glass's. Springs kept the hot anions from pairing. So fast a quench leaves more disorder than a real glass has, and the composition may really crystallise or unmix. VASP then calculated the cells in r²SCAN+rVV10 at one k-point, without spin. A cell counts as relaxed if no force is over 0.15 eV/Å. A learned potential proposes how the ions follow a strain or a field, and directions in which it slides are pinned. That can leave one cell's modulus a fifth too high. The moduli are Voigt's averages, an upper bound. Neighbours are counted within 1.32 times the cation's usual distance to its three nearest anions, and their means are over the cations. The mean bond length averages each kind of bond's median. The formation energy is from the elements' crystals and molecules, whose runs had their own cutoff and k-meshes, with no correction. The electrons' responses are plain r²SCAN's. The spectrum is of independent electrons on a finer mesh, with the empty bands raised by HSE06's shift. Tauc's line is fitted where α is 30,000 to 200,000 per cm, and no gap is given where it ends well below the cells' lowest transitions. The index is at 633 nm, from ε∞ in a finite field, with that spectrum's dispersion.", "check_against_measurements": {"summary": "Against measurements on dense films and bulk glasses of oxides and oxynitrides, this method's mean error, and its root-mean-square error in a change, were: density 1% low and 5% (45 cases); Young's modulus 18% low and 21% (29 cases); index 1% high and 3% (34 cases); dielectric constant κ 3% low and 37% (76 cases); Tauc gap 13% low and 23% (31 cases, and 1 with no value). Over amorphous materials of all sorts, they were 1% high and 2% for 50 bond lengths, and 1% high and 13% for 53 coordination numbers. No formation energy or thermal conductivity was compared.", "properties": {"density": {"bar": "met", "least_change_taken_as_resolved": "12%"}, "Young's modulus": {"bar": "missed, with an error in a change of 21% (23% among films), against a bar of 11% and 64% for predicting no change", "least_change_taken_as_resolved": "26%"}, "refractive index": {"bar": "missed, with an error in a change of 4.1% among films, against a bar of 3.5% and 19% for predicting no change", "least_change_taken_as_resolved": "7%"}, "dielectric constant κ": {"bar": "missed, with an error in a change of 37% (45% among films), against a bar of 15% and 90% for predicting no change", "least_change_taken_as_resolved": "45%"}, "Tauc gap": {"bar": "missed, with an error in a change of 23%, against a bar of 9% and 39% for predicting no change", "least_change_taken_as_resolved": "26%"}, "mean bond length": {"bar": "missed, with an error in a change of 2.7% among films, against a bar of 2% and 22% for predicting no change", "least_change_taken_as_resolved": "4%"}, "mean coordination number": {"bar": "missed, with an error in a change of 13% (15% among films), against a bar of 10% and 69% for predicting no change", "least_change_taken_as_resolved": "17%"}}}, "atoms_in_the_cell": {"O": 64, "Si": 26, "Y": 8}, "density_g_per_cm3": 3.011, "youngs_modulus_gpa": 83.15, "mean_coordination": 4.441, "mean_bond_length_angstrom": 1.833, "formation_energy_ev_per_atom": -3.147, "static_dielectric_constant": 6.842, "refractive_index": 1.605, "tauc_gap_ev": 6.414, "bulk_modulus_gpa": 51.168, "shear_modulus_gpa": 33.824, "electronic_dielectric_constant": 2.538, "hse06_gap_between_levels_at_gamma_ev": 5.876, "failures": [], "structure_from_the_learned_potential": {"cubic_cell_side_angstrom": 11.187, "positions_angstrom": {"O": [[5.449, 10.852, 2.343], [0.295, 3.876, 3.357], [8.901, 7.845, 0.25], [10.983, 5.567, 5.275], [0.261, 3.741, 0.806], [9.815, 11.124, 1.302], [10.479, 9.89, 3.595], [10.963, 9.517, 10.283], [2.546, 3.368, 2.175], [1.2, 9.614, 8.209], [6.319, 8.963, 4.084], [4.681, 2.015, 1.402], [2.133, 6.557, 4.435], [4.782, 7.186, 0.337], [4.63, 4.72, 1.457], [5.029, 9.708, 10.632], [9.03, 7.066, 8.917], [8.506, 5.828, 2.202], [6.557, 8.729, 1.388], [6.806, 8.123, 9.917], [3.469, 0.234, 9.409], [8.692, 4.519, 8.697], [1.923, 2.242, 4.944], [8.302, 3.241, 1.892], [10.201, 10.554, 6.172], [4.894, 4.823, 9.928], [4.085, 2.987, 8.188], [0.987, 1.167, 7.24], [8.807, 8.555, 5.137], [8.981, 4.222, 4.297], [4.298, 6.893, 2.94], [3.215, 0.66, 3.276], [3.124, 3.274, 10.848], [7.387, 10.647, 6.0], [1.514, 6.464, 6.977], [0.609, 1.526, 1.982], [5.855, 1.011, 7.765], [7.332, 5.749, 11.008], [6.683, 3.319, 8.469], [0.997, 7.225, 9.712], [1.499, 3.816, 6.953], [4.506, 9.312, 7.582], [5.065, 6.632, 7.769], [2.486, 6.222, 1.136], [11.159, 1.044, 10.323], [11.123, 5.11, 8.676], [2.411, 4.899, 9.058], [3.837, 0.76, 5.858], [6.567, 4.341, 3.693], [7.969, 10.362, 2.903], [8.559, 9.742, 9.127], [2.306, 9.342, 10.619], [5.873, 3.258, 6.112], [3.235, 11.084, 0.868], [9.914, 5.587, 10.919], [0.235, 8.198, 5.406], [6.602, 8.324, 6.59], [9.41, 1.15, 3.664], [10.694, 2.874, 5.678], [4.413, 5.187, 4.959], [8.933, 1.858, 7.765], [4.182, 7.748, 5.475], [4.444, 2.721, 4.094], [8.411, 2.319, 10.264]], "Si": [[7.318, 9.148, 5.359], [9.464, 10.965, 2.85], [3.553, 10.393, 10.593], [8.517, 8.327, 9.913], [0.964, 3.074, 2.114], [8.588, 6.237, 0.627], [3.375, 1.596, 4.598], [6.545, 9.719, 2.662], [1.011, 2.435, 6.265], [3.805, 3.36, 1.169], [4.191, 0.596, 2.009], [3.706, 3.937, 9.461], [4.983, 7.919, 6.872], [8.044, 4.376, 2.946], [8.245, 2.881, 8.817], [1.067, 8.793, 9.617], [4.039, 6.249, 1.459], [0.91, 6.729, 5.478], [5.363, 3.902, 4.685], [3.765, 6.579, 4.437], [5.787, 8.378, 0.024], [10.267, 9.309, 5.121], [10.55, 4.152, 4.61], [5.541, 2.551, 7.565], [1.347, 5.126, 7.844], [9.72, 5.622, 9.281]], "Y": [[0.706, 10.964, 0.623], [9.74, 2.161, 0.708], [8.911, 1.12, 5.696], [1.143, 5.468, 10.965], [6.517, 5.662, 9.037], [10.582, 11.107, 8.626], [6.496, 10.255, 8.103], [2.855, 10.92, 7.446]]}}, "structure_relaxed_by_dft": {"cubic_cell_side_angstrom": 11.079, "positions_angstrom": {"O": [[5.527, 10.561, 2.253], [0.409, 4.043, 3.382], [8.785, 7.88, 0.22], [10.811, 5.632, 5.356], [0.286, 3.678, 0.85], [9.661, 0.05, 1.448], [10.314, 9.878, 3.725], [10.705, 9.215, 10.203], [2.599, 3.173, 2.155], [1.115, 9.64, 8.179], [6.248, 8.655, 4.049], [4.841, 1.96, 1.461], [1.979, 6.553, 4.306], [4.379, 7.061, 0.167], [4.589, 4.675, 1.45], [4.908, 9.619, 10.63], [9.364, 7.323, 8.769], [8.407, 5.834, 2.054], [6.276, 8.243, 1.321], [6.362, 7.987, 9.566], [3.613, 0.197, 9.212], [8.673, 4.796, 8.312], [1.933, 2.125, 4.81], [8.19, 3.204, 1.925], [9.842, 10.471, 6.293], [4.997, 4.712, 9.816], [4.197, 2.832, 8.115], [1.019, 1.218, 7.148], [8.7, 8.321, 5.188], [8.917, 4.348, 4.197], [4.168, 6.897, 2.844], [3.396, 0.542, 3.327], [3.24, 3.107, 10.735], [7.048, 10.076, 6.217], [1.635, 6.464, 6.904], [0.516, 1.563, 2.201], [6.24, 1.052, 7.508], [7.266, 5.774, 10.717], [6.754, 3.397, 8.332], [1.194, 7.182, 9.625], [1.639, 3.817, 6.753], [4.441, 9.145, 7.487], [4.545, 6.399, 7.697], [2.295, 5.975, 1.262], [0.068, 0.917, 10.362], [0.066, 5.09, 8.533], [2.48, 4.734, 8.968], [3.937, 0.875, 5.901], [6.487, 4.487, 3.618], [8.009, 9.622, 2.544], [8.457, 9.836, 9.174], [2.136, 9.46, 10.587], [5.908, 3.315, 6.002], [3.228, 0.04, 0.879], [9.85, 5.634, 10.697], [0.244, 8.252, 5.517], [6.404, 7.635, 6.479], [8.527, 0.773, 3.856], [10.627, 2.923, 5.569], [4.286, 5.196, 4.871], [9.01, 2.005, 7.615], [3.959, 7.748, 5.38], [4.459, 2.742, 4.037], [8.714, 2.75, 10.05]], "Si": [[7.131, 8.664, 5.424], [9.128, 10.71, 2.909], [3.493, 10.387, 10.514], [9.193, 8.577, 9.885], [0.994, 3.096, 2.201], [8.481, 6.268, 0.487], [3.447, 1.591, 4.57], [6.472, 9.262, 2.554], [1.023, 2.455, 6.111], [3.877, 3.251, 1.174], [4.329, 0.524, 2.02], [3.812, 3.822, 9.366], [4.737, 7.68, 6.806], [7.957, 4.439, 2.874], [8.354, 3.142, 8.582], [1.076, 8.735, 9.519], [3.867, 6.151, 1.42], [0.883, 6.762, 5.478], [5.322, 3.977, 4.607], [3.609, 6.572, 4.327], [5.552, 8.12, 10.959], [10.061, 9.252, 5.229], [10.456, 4.238, 4.596], [5.66, 2.55, 7.447], [1.498, 5.083, 7.715], [9.754, 5.762, 9.043]], "Y": [[0.689, 10.899, 0.917], [9.644, 2.204, 0.747], [8.121, 0.889, 5.904], [1.127, 5.322, 10.798], [6.387, 5.813, 8.758], [10.486, 0.239, 8.447], [6.29, 10.023, 8.376], [2.84, 10.782, 7.294]]}}, "run_times": ["melt and quench on the learned potential PET-MAD-S 1.6 (with VASP's single points, to correct its pressure), 6 runs (98 atoms): 5,179 to 6,313 s each on 4 vCPUs (AMD EPYC).", "r²SCAN+rVV10 relaxation in VASP, 6 runs (98 atoms): 422 to 1,235 s each on 16 vCPUs (AMD EPYC, Intel Xeon).", "r²SCAN response to a field in VASP, 4 runs (98 atoms): 1,489 to 3,008 s each on 16 vCPUs (AMD EPYC).", "r²SCAN+rVV10 force constants in VASP, 4 runs (98 atoms): 457 to 788 s each on 16 vCPUs (AMD EPYC, Intel Xeon).", "r²SCAN+rVV10 elastic constants in VASP, 6 runs (98 atoms): 714 to 1,422 s each on 16 vCPUs (AMD EPYC, Intel Xeon).", "HSE06 levels in VASP, 4 runs (98 atoms): 164 to 326 s each on 16 vCPUs (AMD EPYC).", "r²SCAN optical spectrum in VASP, 4 runs (98 atoms): 398 to 741 s each on 16 vCPUs (AMD EPYC, Intel Xeon).", "r²SCAN response to a field in VASP (again, by damped steps, as the Born charges had missed their sum rule) (98 atoms): 3,013 s on 16 vCPUs (AMD EPYC)."]}